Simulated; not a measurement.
{"formula": "HgNiCl5", "space_group": "C2/c", "property": "effective masses", "method": {"name": "r²SCAN+U+rVV10 without spin–orbit coupling or phonons, as the bare bands' conductivity masses, averaged over each edge's carriers at 300 K", "program": "The DFT code and BoltzTraP2 26.3.1"}, "notes": ["A carrier's mass is the harmonic mean over directions.", "The distance to the next band is the least at one k-point, among the states within 0.1 eV of the edge.", "Spin–orbit coupling on its heavy atoms can change the masses markedly.", "The moments are held in their order, which a real crystal may have lost at 300 K. Another order, even of nearly the same energy, can halve or double a heavy mass.", "These masses can depend strongly on the U, and with the same U two codes differed by a quarter in one of our tests. Real carriers in such a crystal may hop as small polarons, which are left out.", "Coordinates of k are in the reciprocal axes of the conventional cell.", "The remaining notes are on the crystal's structure and ground state.", "In our tests on five chlorides and bromides, the gap in r²SCAN with a U was up to 1.5 eV too narrow.", "r²SCAN+U+rVV10 can choose the wrong magnetic order, or give one to a crystal that really has none."], "caution": "Some of these results are doubtful; see the notes after them.", "structure": {"cell": {"a": 9.118, "b": 7.851, "c": 9.496, "beta": 109.76}, "sites": [["Hg", "4e", 0, 0.0688, 0.25], ["Ni", "4c", 0.25, 0.25, 0], ["Cl", "4e", 0, 0.7495, 0.25], ["Cl", "8f", 0.1, 0.323, 0.1312], ["Cl", "8f", 0.2122, -0.0245, 0.0276]], "relaxed_in": "r²SCAN+U+rVV10 (U = 2.4 eV on Ni)", "starting_structure": "a calculated one from the Alexandria database"}, "values": {"electron_mass_mₑ": 2.4, "electron_masses_by_direction_mₑ": {"along b": 1.6, "along [10−1]": 2.0, "at 2° from [101]": 8.0}, "electron_density_of_states_mass_mₑ": 2.4, "effective_density_of_conduction_states_at_300_K_per_cm3": 9.6e+19, "conduction_bottom_at": "zone-boundary point k = (1, 0, 0)", "distance_to_the_next_conduction_band_of_its_spin_eV": 1.46, "hole_mass_mₑ": 4.9, "hole_masses_by_direction_mₑ": {"at 6° from [101]": 2.5, "along b": 8.4, "at 8° from [10−1]": 10}, "hole_density_of_states_mass_mₑ": 6.8, "effective_density_of_valence_states_at_300_K_per_cm3": 4.4e+20, "valence_top_at": "zone-boundary point k = (1, 0, 0)", "distance_to_the_next_valence_band_of_its_spin_eV": 0.02}, "ground_state": {"method": "r²SCAN+U+rVV10", "program": "dft", "energy_above_hull_meV_per_atom": 144, "magnetic_order": "antiferromagnetic"}, "notes_on_the_results": {"notes": ["The gap of these bands, 0.38 eV, is well under HSE06's, 1.30, but HSE06 can overstate the gaps of such compounds, so either may be the nearer.", "The real crystal may be a metal, without these band edges.", "The remaining notes are on the crystal's structure and ground state.", "The crystal's relaxation moved far from the starting structure."], "on_the_method": {"known_error": "We have no test on magnets or on bands as narrow as its holes', whose masses depend strongly on the functional and the U, and whose real carriers often hop as small polarons."}}, "run_times": {"this_property": ["r²SCAN+U+rVV10 single point with band energies, 5 runs (14 atoms, 128 k-points, spin-polarised): from 54 s (bands at 98 k-points) to 96 s (bands at 320 k-points) on 16 vCPUs (Intel Xeon), summing to 6.0 min.", "BoltzTraP2, band interpolation and Boltzmann transport (14 atoms, 12 bands, 630 irreducible k-points): 11 s on 4 vCPUs (AMD EPYC).", "Together these used 98 vCPU-minutes."]}}